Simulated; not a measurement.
{"material": "amorphous Zr₅₀La₃₄Ge₁₆ oxide", "family": "optical oxide films and glasses", "design": {"base": "Zr", "second": "La", "second_percent": 34, "third": "Ge", "third_percent": 16, "fourth": null, "fourth_percent": 0}, "nominal_atomic_percent": {"Ge": 5.65, "La": 12.01, "O": 64.66, "Zr": 17.67}, "method": "One cell of this glass, which learned potentials quenched from the melt and DFT then relaxed. One cell's values scatter about the glass's. Springs kept the hot anions from pairing. So fast a quench leaves more disorder than a real glass has, and the composition may really crystallise or unmix. VASP then calculated the cells in r²SCAN+rVV10 at one k-point, without spin. A cell counts as relaxed if no force is over 0.15 eV/Å. A learned potential proposes how the ions follow a strain or a field, and directions in which it slides are pinned. That can leave one cell's modulus a fifth too high. The moduli are Voigt's averages, an upper bound. Neighbours are counted within 1.32 times the cation's usual distance to its three nearest anions, and their means are over the cations. The mean bond length averages each kind of bond's median. The formation energy is from the elements' crystals and molecules, whose runs had their own cutoff and k-meshes, with no correction. The electrons' responses are plain r²SCAN's. The spectrum is of independent electrons on a finer mesh, with the empty bands raised by HSE06's shift. Tauc's line is fitted where α is 30,000 to 200,000 per cm, and no gap is given where it ends well below the cells' lowest transitions. The index is at 633 nm, from ε∞ in a finite field, with that spectrum's dispersion.", "check_against_measurements": {"summary": "Against measurements on dense films and bulk glasses of oxides and oxynitrides, this method's mean error, and its root-mean-square error in a change, were: density 1% low and 5% (45 cases); Young's modulus 18% low and 21% (29 cases); index 1% high and 3% (34 cases); dielectric constant κ 3% low and 37% (76 cases); Tauc gap 13% low and 23% (31 cases, and 1 with no value). Over amorphous materials of all sorts, they were 1% high and 2% for 50 bond lengths, and 1% high and 13% for 53 coordination numbers. No formation energy or thermal conductivity was compared.", "properties": {"density": {"bar": "met", "least_change_taken_as_resolved": "12%"}, "Young's modulus": {"bar": "missed, with an error in a change of 21% (23% among films), against a bar of 11% and 64% for predicting no change", "least_change_taken_as_resolved": "26%"}, "refractive index": {"bar": "missed, with an error in a change of 4.1% among films, against a bar of 3.5% and 19% for predicting no change", "least_change_taken_as_resolved": "7%"}, "dielectric constant κ": {"bar": "missed, with an error in a change of 37% (45% among films), against a bar of 15% and 90% for predicting no change", "least_change_taken_as_resolved": "57%"}, "Tauc gap": {"bar": "missed, with an error in a change of 23%, against a bar of 9% and 39% for predicting no change", "least_change_taken_as_resolved": "26%"}, "mean bond length": {"bar": "missed, with an error in a change of 2.7% among films, against a bar of 2% and 22% for predicting no change", "least_change_taken_as_resolved": "4%"}, "mean coordination number": {"bar": "missed, with an error in a change of 13% (15% among films), against a bar of 10% and 69% for predicting no change", "least_change_taken_as_resolved": "17%"}}}, "known_limit": "In the comparison with measurements, five of nine films with much La or Zr had a calculated κ of 1.6 to 1.8 times the measured one, though two of LaLuO₃ had a third too little. So a rise in κ that comes from adding either may not be real.", "atoms_in_the_cell": {"Ge": 5, "La": 12, "O": 64, "Zr": 18}, "density_g_per_cm3": 5.817, "youngs_modulus_gpa": 135.352, "mean_coordination": 6.686, "mean_bond_length_angstrom": 2.256, "formation_energy_ev_per_atom": -3.453, "static_dielectric_constant": 22.764, "refractive_index": 2.11, "tauc_gap_ev": 5.172, "bulk_modulus_gpa": 130.63, "shear_modulus_gpa": 50.987, "electronic_dielectric_constant": 4.312, "hse06_gap_between_levels_at_gamma_ev": 4.961, "failures": [], "structure_from_the_learned_potential": {"cubic_cell_side_angstrom": 11.049, "positions_angstrom": {"Ge": [[0.046, 8.492, 1.658], [0.489, 10.461, 8.058], [5.14, 6.619, 8.035], [8.759, 6.613, 2.912], [9.469, 7.994, 7.698]], "La": [[10.936, 9.758, 4.763], [3.025, 10.564, 2.168], [4.879, 5.52, 2.129], [10.998, 5.909, 10.355], [7.234, 6.865, 10.537], [3.523, 9.172, 6.223], [3.082, 7.942, 10.344], [7.999, 4.289, 7.835], [8.395, 3.705, 0.889], [6.573, 9.838, 8.091], [10.683, 2.15, 9.891], [1.613, 6.538, 3.607]], "O": [[3.164, 4.656, 0.318], [7.553, 10.982, 9.911], [4.812, 9.497, 3.573], [4.902, 0.281, 6.464], [7.082, 1.638, 3.988], [1.799, 1.53, 2.714], [1.281, 9.097, 2.878], [3.666, 2.764, 6.152], [0.969, 4.336, 2.903], [1.296, 1.341, 8.282], [7.215, 7.361, 3.454], [4.599, 2.296, 0.499], [4.823, 0.392, 9.11], [6.766, 5.28, 5.636], [8.706, 8.114, 6.106], [6.803, 2.612, 6.54], [0.58, 4.231, 8.414], [1.648, 6.862, 8.939], [5.205, 4.672, 7.821], [10.027, 6.351, 7.883], [1.038, 2.72, 5.496], [3.587, 3.422, 2.663], [5.161, 7.581, 1.083], [2.71, 10.165, 10.953], [2.208, 10.054, 8.236], [6.778, 4.095, 2.536], [8.736, 4.969, 9.921], [6.913, 6.929, 7.903], [8.599, 8.696, 9.031], [10.377, 8.306, 0.03], [10.711, 10.715, 9.58], [4.767, 6.841, 6.296], [0.235, 5.5, 5.303], [7.577, 11.006, 6.313], [7.036, 1.685, 1.396], [4.694, 6.226, 9.703], [6.203, 2.647, 9.335], [11.047, 8.754, 7.435], [4.596, 8.394, 8.375], [7.422, 10.299, 3.205], [8.963, 5.235, 3.95], [9.383, 1.063, 0.608], [3.48, 2.699, 8.782], [1.309, 7.179, 1.164], [1.717, 7.761, 5.705], [10.031, 10.037, 1.895], [2.581, 5.082, 6.732], [9.282, 2.836, 2.982], [7.674, 8.873, 0.648], [9.15, 3.292, 5.685], [6.189, 4.764, 0.13], [5.28, 10.583, 0.977], [2.141, 10.889, 4.998], [9.753, 0.602, 4.402], [3.788, 5.94, 4.114], [8.685, 6.108, 1.263], [4.466, 0.983, 3.716], [9.104, 2.193, 8.16], [0.119, 3.866, 0.407], [1.808, 1.759, 10.968], [10.612, 0.096, 6.733], [5.999, 9.04, 5.818], [10.228, 7.597, 3.088], [5.358, 3.6, 4.379]], "Zr": [[8.766, 0.805, 2.639], [6.172, 9.116, 2.013], [8.988, 1.327, 6.366], [2.599, 1.704, 4.527], [1.013, 6.377, 7.066], [2.807, 0.643, 9.617], [9.204, 10.077, 10.889], [6.915, 7.306, 5.574], [1.971, 3.251, 1.341], [1.888, 3.198, 7.406], [5.157, 2.028, 7.514], [4.681, 4.069, 10.049], [6.064, 1.016, 10.752], [6.088, 10.914, 4.718], [10.697, 3.839, 4.324], [7.454, 3.672, 4.469], [4.451, 4.81, 5.69], [5.384, 2.397, 2.574]]}}, "structure_relaxed_by_dft": {"cubic_cell_side_angstrom": 11.026, "positions_angstrom": {"Ge": [[0.035, 8.469, 1.635], [0.507, 10.442, 8.027], [5.126, 6.605, 8.016], [8.732, 6.613, 2.914], [9.444, 7.977, 7.671]], "La": [[10.937, 9.766, 4.729], [2.999, 10.556, 2.169], [4.852, 5.5, 2.1], [10.984, 5.866, 10.321], [7.226, 6.863, 10.504], [3.526, 9.184, 6.174], [3.066, 7.914, 10.32], [7.992, 4.279, 7.823], [8.378, 3.708, 0.881], [6.55, 9.824, 8.071], [10.68, 2.132, 9.867], [1.596, 6.532, 3.584]], "O": [[3.175, 4.646, 0.391], [7.538, 10.972, 9.89], [4.786, 9.467, 3.573], [4.913, 0.277, 6.473], [7.079, 1.631, 3.981], [1.703, 1.511, 2.696], [1.299, 9.064, 2.844], [3.664, 2.757, 6.144], [0.957, 4.348, 2.904], [1.303, 1.308, 8.25], [7.18, 7.357, 3.44], [4.647, 2.365, 0.535], [4.828, 0.402, 9.104], [6.743, 5.261, 5.633], [8.686, 8.09, 6.077], [6.815, 2.574, 6.525], [0.571, 4.165, 8.46], [1.647, 6.827, 8.91], [5.193, 4.649, 7.799], [10.013, 6.328, 7.853], [1.04, 2.725, 5.487], [3.518, 3.302, 2.766], [5.117, 7.572, 1.079], [2.716, 10.132, 10.927], [2.228, 10.011, 8.201], [6.743, 4.086, 2.53], [8.73, 4.966, 9.9], [6.907, 6.909, 7.898], [8.578, 8.694, 9.003], [10.311, 8.256, 0.021], [10.713, 10.669, 9.566], [4.756, 6.828, 6.275], [0.233, 5.504, 5.294], [7.578, 10.952, 6.29], [7.052, 1.67, 1.405], [4.66, 6.197, 9.678], [6.197, 2.655, 9.321], [0.009, 8.725, 7.413], [4.603, 8.374, 8.367], [7.411, 10.273, 3.193], [8.932, 5.239, 3.959], [9.37, 1.069, 0.593], [3.469, 2.7, 8.778], [1.304, 7.159, 1.13], [1.711, 7.784, 5.655], [10.022, 10.022, 1.875], [2.559, 5.075, 6.719], [9.251, 2.852, 2.986], [7.63, 8.865, 0.63], [9.136, 3.304, 5.696], [6.193, 4.785, 0.116], [5.259, 10.598, 1.001], [2.152, 10.894, 4.945], [9.736, 0.628, 4.392], [3.758, 5.895, 4.087], [8.665, 6.104, 1.263], [4.472, 0.963, 3.729], [9.09, 2.187, 8.152], [0.088, 3.828, 0.433], [1.849, 1.748, 10.95], [10.571, 0.088, 6.721], [5.984, 9.019, 5.793], [10.205, 7.595, 3.084], [5.353, 3.57, 4.387]], "Zr": [[8.755, 0.815, 2.621], [6.145, 9.097, 2.014], [8.959, 1.332, 6.351], [2.605, 1.766, 4.466], [1.008, 6.422, 7.022], [2.811, 0.615, 9.587], [9.189, 10.057, 10.851], [6.896, 7.288, 5.559], [1.932, 3.226, 1.362], [1.881, 3.195, 7.396], [5.152, 2.032, 7.504], [4.672, 4.06, 10.037], [6.067, 1.022, 10.742], [6.096, 10.889, 4.714], [10.668, 3.835, 4.33], [7.44, 3.673, 4.463], [4.436, 4.797, 5.68], [5.388, 2.378, 2.596]]}}, "run_times": ["melt and quench on the learned potential PET-MAD-S 1.6 (with VASP's single points, to correct its pressure), 6 runs (99 to 102 atoms): 5,874 to 9,564 s each on 4 vCPUs (AMD EPYC, Intel Xeon).", "r²SCAN+rVV10 relaxation in VASP, 6 runs (99 to 102 atoms): 612 to 2,070 s each on 16 vCPUs (AMD EPYC, Intel Xeon).", "r²SCAN response to a field in VASP, 4 runs (99 to 102 atoms): 3,544 to 5,866 s each on 16 vCPUs (AMD EPYC).", "r²SCAN+rVV10 force constants in VASP, 4 runs (99 to 102 atoms): 1,568 to 2,455 s each on 16 vCPUs (AMD EPYC, Intel Xeon).", "r²SCAN+rVV10 elastic constants in VASP, 6 runs (99 to 102 atoms): 2,289 to 7,631 s each on 16 vCPUs (AMD EPYC).", "HSE06 levels in VASP, 4 runs (99 to 102 atoms): 331 to 592 s each on 16 vCPUs (AMD EPYC, Intel Xeon).", "r²SCAN optical spectrum in VASP, 4 runs (99 to 102 atoms): 882 to 1,525 s each on 16 vCPUs (AMD EPYC, Intel Xeon)."]}